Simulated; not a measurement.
{"formula": "Tl2NiPu3O12", "space_group": "C2/m", "property": "relaxed structure and formation energy", "method": {"name": "r²SCAN", "program": "dft", "known_error": "On compounds of Pa to Cm in our tests, with or without rVV10, it missed over 50 measured formation enthalpies by 0.07 to 0.08 eV per atom and 147 volumes by 2.2% on average."}, "notes": ["The values with spin–orbit coupling rest on a further run, with no atom moved and the spins started along c. All the others leave it out. With Pa to Cm we haven't tested the coupling's effect on the formation energy against measurement, and it can differ much between functionals and between programs.", "The hull is built from a list of measured and predicted phases of these elements, in the same method. Most of those were relaxed by a learned potential and then loosely by DFT, which in a few left the potential's cell as it was.", "In our tests the cohesive energies of 22 transition metals missed by 0.4 eV per atom on average, and a compound carries its elements' errors in proportion.", "In our tests the cohesive energies of Th to Cm missed by up to 1 eV per atom.", "Without spin–orbit coupling, which lowers free atoms of Tl, Pb, Bi and Po, the cohesive energy is too high.", "The density takes Pu's mass number as 244.", "A label such as Pu1 counts that element's sites, in the structure's order.", "Our list of phases has no other structure of this formula, so none was compared.", "A partly filled 5f shell has several states in r²SCAN, and a calculation can end in one that is up to 0.1 eV per atom above the lowest, with another gap and another ranking of the magnetic orders. An order of the 5f electrons can distort a crystal far more here than it really does: in our tests it strained a cubic one by 3.5%.", "The moments on plutonium are the spins alone, without the orbital moment, which opposes the spin and is usually as large or larger. The real moments on plutonium, and their order, may be quite different, or they may vanish.", "Plutonium has no stable isotope, so this crystal is radioactive.", "With spin–orbit coupling a gap in r²SCAN is usually too narrow, so it needn't be nearer the real one than the gap without.", "r²SCAN can choose the wrong magnetic order, or give one to a crystal that really has none."], "structure": {"cell": {"a": 12.33, "b": 7.836, "c": 7.199, "beta": 120.19}, "sites": [["Tl", "4i", 0.3397, 0, 0.52], ["Ni", "2a", 0, 0, 0], ["Pu", "2c", 0, 0, 0.5], ["Pu", "4e", 0.25, 0.25, 0], ["O", "4i", 0.0631, 0, 0.315], ["O", "4i", 0.3198, 0, 0.0698], ["O", "8j", 0.1248, 0.1818, 0.0553], ["O", "8j", 0.1356, 0.2007, 0.6775]], "relaxed_in": "r²SCAN", "before_relaxation": {"source": "a calculated one from the Alexandria database", "space_group": "R-3m", "cell": {"a": 7.843, "c": 17.49}, "sites": [["Tl", "6c", 0, 0, 0.3827], ["Ni", "3a", 0, 0, 0], ["Pu", "9d", 0.5, 0, 0.5], ["O", "18h", 0.1256, 0.8744, 0.9358], ["O", "18h", 0.1306, 0.8694, 0.193]]}}, "values": {"formation_energy_eV_per_atom": -2.033, "energy_above_hull_meV_per_atom": 130, "cohesive_energy_eV_per_atom": 4.96, "band_gap_eV": 0.75, "gap_is_direct": true, "least_direct_gap_eV": 0.75, "density_g_per_cm3": 7.69, "volume_Å3_per_atom": 16.7, "magnetic_order": "ferromagnetic", "kind_of_order_is_decided_in_this_method": true, "net_moment_μB_per_formula_unit": 6.0, "formation_energy_with_spin_orbit_eV_per_atom": -2.101, "band_gap_with_spin_orbit_eV": 0.58, "dimensions_of_bonding": 3, "is_polar": false, "nearest_neighbours_Å": {"Pu–O": 1.85, "Ni–O": 1.98, "Tl–O": 2.84}, "neighbours": {"Tl": "6 O at 2.84 to 3.37 Å [2 more O at 3.60 Å]", "Ni": "6 O (4 at 1.98 and 2 at 1.99 Å) [NiO₆ octahedron]", "Pu1": "6 O (2 at 1.85 and 4 at 2.18 Å, the nearest two 180° apart) [PuO₆ octahedron, uneven bonds, angles 87 to 93°]", "Pu2": "6 O (2 at 1.86, 2 at 2.06 and 2 at 2.10 Å) [PuO₆ octahedron, uneven bonds, angles 86 to 94°]", "O1": "1 Pu at 1.85 Å, 1 Ni at 1.99 Å and 1 Tl at 2.96 Å", "O2 and O4": "2 Pu at 2.06 to 2.18 Å (133 to 138° apart) and 1 Tl at 2.84 to 3.13 Å", "O3": "1 Pu at 1.86 Å, 1 Ni at 1.98 Å and 1 Tl at 3.37 Å"}, "shortest_distances_of_other_pairs_Å": {"Ni–Pu": 3.6, "Tl–Pu": 3.86, "Pu–Pu": 3.89, "Tl–Ni": 3.97}, "lowest_mixture_of_other_formulas": [{"formula": "PuO2", "space_group": "Fm-3m", "share_of_atoms": 0.5, "formation_energy_eV_per_atom": -3.581, "structure_is_from": "the Materials Project"}, {"formula": "Tl2Ni2O7", "space_group": "Fd-3m", "share_of_atoms": 0.306, "formation_energy_eV_per_atom": -0.857, "structure_is_by_analogy": true}, {"formula": "Tl2O3", "space_group": "Ia-3", "share_of_atoms": 0.139, "formation_energy_eV_per_atom": -0.783, "structure_is_from": "the Materials Project"}, {"formula": "O2", "space_group": "C2/m", "share_of_atoms": 0.056, "formation_energy_eV_per_atom": -0.028, "structure_is_from": "the Materials Project"}], "energy_above_that_mixture_meV_per_atom": 130}, "notes_on_the_results": {"notes": ["DFT reaches this structure both by itself and after a learned potential has taken the relaxation's first steps. No distortion of lower symmetry was looked for, except any that an order of spins or orbitals brings, so the crystal may be unstable against one.", "The crystal's relaxation began in space group R-3m with 18 atoms in the primitive cell, and didn't keep that symmetry.", "Through its 6 O, Tl shares faces with 1 Ni and 2 Pu, and corners with 3 Pu. Through its 6 O, Ni shares faces with 2 Tl, and corners with 6 Pu. Through its 6 O, Pu1 shares corners with 6 Tl, 2 Ni and 4 Pu (Pu–O–Pu 133°). Through its 6 O, Pu2 shares faces with 2 Tl, and corners with 2 Ni and 4 Pu (Pu–O–Pu 133 to 138°).", "The formation energy is relative to hcp Tl, ferromagnetic fcc Ni, distorted δ-Pu (not its usual form, antiferromagnetic in r²SCAN, unlike the real metal) and O₂ molecules.", "The band gap is direct, at the zone-boundary point k = (0, 0, 0.5). Both edges of the gap belong to the majority spin. r²SCAN puts the filled 5f levels of plutonium too high and the empty ones too low, so the real gap may be much wider than r²SCAN's, as it was by 1.5 to 2 eV in our tests of three dioxides. Here k is in the reciprocal axes of the conventional cell.", "Spin–orbit coupling changes the gap by at most a third, and on average narrows the direct gaps by under a third of the least one, so the bands are taken not to be inverted by it."]}, "run_times": {"relaxation_and_ground_state": ["The learned potential PET-OMat, first guess at the structure, which DFT may not use (18 atoms): 11 s on 4 vCPUs (AMD EPYC).", "r²SCAN single point, 5 runs (18 atoms): from 23 s (4×4×4 k-mesh, light settings) to 43 s (3×3×3 k-mesh, spin-polarised) on 4 vCPUs (Intel Xeon), summing to 2.9 min.", "r²SCAN single point, 20 runs (spin-polarised): from 15 s to 1.8 min (both of those: 36 atoms, 32 k-points, light settings) on 16 vCPUs, summing to 19 min.", "r²SCAN relaxation, 7 runs (spin-polarised): from 33 s (18 atoms, 4×4×4 k-mesh, 5 steps) to 12 min (36 atoms, 36 k-points, 25 steps) on 16 vCPUs, summing to 30 min.", "r²SCAN single point with band energies, 4 runs (18 atoms, spin-polarised): from 42 s (48 k-points, bands at 17 k-points) to 2.2 min (140 k-points, bands at 145 k-points) on 16 vCPUs, summing to 5.0 min.", "r²SCAN+SOC single point with band energies, 2 runs (18 atoms, 48 k-points): 3.8 min (bands at 17 k-points) and 8.9 min (with a search for the band edges over many further k-points) on 16 vCPUs.", "Together these used 18 vCPU-hours."]}}